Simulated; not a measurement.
{"formula": "VCu5Zn4", "space_group": "P4/mmm", "property": "magnetic moments under pressure", "method": {"name": "r²SCAN, from cells of slightly less and more volume with the shape and atoms relaxed, at 0 K", "program": "dft", "known_error": "In our tests of r²SCAN on three strongly magnetic metals, the net moment's fall with pressure was within 12% of the measured one in two of them, but three times too small in YFe₂, and in 29 crystals whose d ln m/d ln V was 1 or more, another meta-GGA found no magnetic order in half, and typically differed by a factor of two in the rest."}, "notes": ["The remaining notes are on the crystal's structure and ground state.", "r²SCAN can give a metal moments that are too large, or that the real one lacks, and can choose the wrong order."], "values": {"log_moment_slope_with_log_volume": 1.85, "hydrostatic_bulk_modulus_GPa": 135}, "structure": {"cell": {"a": 2.762, "c": 16.461}, "sites": [["V", "1a", 0, 0, 0], ["Cu", "1d", 0.5, 0.5, 0.5], ["Cu", "2h", 0.5, 0.5, 0.1066], ["Cu", "2h", 0.5, 0.5, 0.3032], ["Zn", "2g", 0, 0, 0.2037], ["Zn", "2g", 0, 0, 0.4019]], "relaxed_in": "r²SCAN", "starting_structure": "a calculated one from the Alexandria database"}, "ground_state": {"method": "r²SCAN", "program": "dft", "energy_above_hull_meV_per_atom": 32, "magnetic_order": "antiferromagnetic"}, "notes_on_the_results": {"notes": ["With 2% less and more volume (steps of 0.02 in ln V), and the shape and atoms relaxed, in the same magnetic order, the pressure changes by +2.82 and −2.57 GPa, which is a bulk modulus of 135 GPa. Each 1% of volume changes a by 0.38% and c by 0.23%.", "The integral of the spin density's size, which is 0.21 μB per atom, changes by −3.85% when squeezed and by +3.54% when stretched, so d ln m/d ln V is 1.85."]}, "run_times": {"this_property": ["r²SCAN relaxation in a fixed cell, 7 runs (20 atoms, 324 k-points, spin-polarised): from 36 s to 65 s (both of those: 3 steps) on 16 vCPUs, summing to 5.5 min."]}}